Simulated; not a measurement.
{"formula": "C16H13FO3S", "space_group": "P-1", "property": "refractive index and optical absorption", "method": {"name": "r²SCAN+rVV10 by independent particles, moved to HSE06's gap, without excitons, local fields, phonons or spin–orbit coupling", "program": "dft", "known_error": "In our tests on three crystals of molecules or rare-gas atoms the refractive index was 6 to 9% too high, partly because their relaxed cells are denser than the measured ones."}, "notes": ["Local fields, which are strong in a molecule or a molecular ion, would lower the index most along its bonds, and can halve the birefringence, though they hardly changed a carbonate's.", "The onsets rest on HSE06's gap, which is too narrow in such crystals, and leave out excitons, which lower a real edge and so take back much of that error, or reverse it. In our two tests, that gap lay 0.3 and 0.4 eV above the measured edge of absorption.", "Coordinates of k are in the reciprocal axes of the conventional cell.", "The remaining notes are on the crystal's structure and ground state.", "In a crystal of molecules, the gap in r²SCAN+rVV10 was typically 35 to 45% narrower than by G₀W₀ in our tests."], "caution": "The crystal's structure or ground state is in some doubt; see the notes after the results.", "values": {"refractive_index_at_long_wavelengths": 1.78, "electronic_permittivity": 3.18, "refractive_index_at_589_nm": 1.83, "refractive_index_at_589_nm_by_polarisation": {"at 10° from a": 1.7, "at 31° from b": 1.8, "at 28° from c": 1.99}, "birefringence_at_long_wavelengths": 0.252, "birefringence_at_589_nm": 0.288, "abbe_number": 21, "onset_of_direct_absorption_at_1_per_μm_eV": 4.31, "onset_above_band_gap_eV": 0.05, "onset_of_direct_absorption_at_10_per_μm_eV": 4.43, "direct_absorption_at_589_nm_per_μm": 0, "efficiency_of_an_ideal_solar_cell_0.5_μm_thick_by_direct_absorption_percent": 0.0}, "structure": {"cell": {"a": 7.223, "b": 9.34, "c": 10.127, "alpha": 85.48, "beta": 76.45, "gamma": 82.39}, "sites": [["C", "2i", 0.0209, 0.0484, 0.3159], ["C", "2i", 0.0313, 0.1504, 0.8583], ["C", "2i", 0.1367, 0.9153, 0.1099], ["C", "2i", 0.1465, 0.0182, 0.6516], ["C", "2i", 0.1605, 0.0149, 0.199], ["C", "2i", 0.1692, 0.1175, 0.7403], ["C", "2i", 0.1913, 0.6268, 0.3766], ["C", "2i", 0.2208, 0.5362, 0.8465], ["C", "2i", 0.2266, 0.5511, 0.4925], ["C", "2i", 0.2266, 0.5481, 0.2607], ["C", "2i", 0.2488, 0.498, 0.7043], ["C", "2i", 0.2867, 0.8794, -0.016], ["C", "2i", 0.2967, 0.4041, 0.498], ["C", "2i", 0.3114, 0.3729, 0.6369], ["C", "2i", 0.2939, 0.4017, 0.2664], ["C", "2i", 0.3329, 0.3252, 0.3812], ["H", "2i", 0.0415, 0.1278, 0.382], ["H", "2i", 0.058, 0.2242, 0.9275], ["H", "2i", 0.071, 0.5798, 0.8849], ["H", "2i", 0.1419, 0.7414, 0.3752], ["H", "2i", 0.2052, 0.5996, 0.165], ["H", "2i", 0.2213, 0.8585, 0.9016], ["H", "2i", 0.2582, 0.9913, 0.5622], ["H", "2i", 0.2598, 0.4423, 0.9092], ["H", "2i", 0.29, 0.0677, 0.175], ["H", "2i", 0.3092, 0.6206, 0.8526], ["H", "2i", 0.374, 0.9677, 0.9503], ["H", "2i", 0.383, 0.7839, 0.0038], ["H", "2i", 0.3896, 0.2118, 0.3794], ["O", "2i", 0.1991, 0.6071, 0.6176], ["O", "2i", 0.4243, 0.2227, 0.8353], ["O", "2i", 0.4792, 0.8727, 0.3977], ["S", "2i", 0.3797, 0.2036, 0.7065], ["F", "2i", 0.3253, 0.3308, 0.1499]], "relaxed_in": "r²SCAN+rVV10", "starting_structure": "a measured one from the Crystallography Open Database"}, "ground_state": {"method": "r²SCAN+rVV10", "program": "dft", "energy_above_hull_meV_per_atom": 232, "magnetic_order": "none"}, "notes_on_the_results": {"notes": ["Every transition is moved up by 0.74 eV, which makes the least direct gap 4.31 eV, as in HSE06. The band gap in HSE06 is 4.25 eV, and without phonons nothing is absorbed between the two.", "The transition across r²SCAN+rVV10's least direct gap, at the zone-boundary point k = (0.5, 0.5, 0), is forbidden or nearly so: its Kane energy 2|p|²/m is under 0.01 eV. The first transition at that point whose mean Kane energy is 1 eV or more lies 0.55 eV higher.", "Some polarisation reaches 1 per μm at 4.31 eV, and at 4.73 eV all of them do, a spread of 0.42 eV. The first polarisation lies at 41° from c and the last nearly perpendicular to the bc plane, 77° apart.", "Up to 11 eV, the mean ε₂, smoothed by 0.1 eV, has peaks of 4.6 at 5.0 eV, 3.8 at 6.0 eV and 1.0 at 8.1 eV.", "The remaining notes are on the crystal's structure and ground state.", "The crystal's relaxation moved far from the starting structure.", "Its volume ends 7% smaller and its cell's c ends 10% shorter than in the measured structure from which it began. The calculation leaves out thermal and zero-point expansion."]}, "run_times": {"this_property": ["HSE06 single point with band energies (68 atoms, 12 k-points, bands at 6 k-points): 40 s on 32 vCPUs (Intel Xeon).", "r²SCAN+rVV10 single point with independent-particle optics (68 atoms, 32 k-points, 269 bands, k·p interpolation between the k-points): 58 s on 16 vCPUs (Intel Xeon).", "r²SCAN+rVV10 single point with independent-particle optics (68 atoms, 32 k-points, 1 k-point for the optics, 102 empty bands): 36 s on 16 vCPUs (Intel Xeon).", "Together these used 46 vCPU-minutes."]}}